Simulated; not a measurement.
{"formula": "Gd6Zn23", "space_group": "Fm-3m", "property": "altermagnetism and spin splitting", "method": {"name": "r²SCAN", "program": "dft", "known_error": "Its classing of a given order agreed with a second analysis for all 137 antiferromagnets in our tests, so it is as sure as the calculated order and structure."}, "notes": ["In the calculated order, spins are opposed in half of the Gd–Gd pairs at 3.73 Å and in half at 5.20 Å. The real crystal's pattern can be another.", "The remaining notes are on the crystal's structure and ground state.", "r²SCAN can choose the wrong magnetic order in a metal."], "caution": "The crystal's structure or ground state is in some doubt; see the notes after the results.", "values": {"is_altermagnet": false, "largest_spin_moment_within_a_sphere_μB": 7.19, "best_other_order_less_best_altermagnet_meV_per_magnetic_atom": -20}, "structure": {"cell": {"a": 12.625}, "sites": [["Gd", "24e", 0.2912, 0, 0], ["Zn", "4a", 0, 0, 0], ["Zn", "24d", 0, 0.25, 0.25], ["Zn", "32f", 0.1239, 0.1239, 0.1239], ["Zn", "32f", 0.3269, 0.3269, 0.3269]], "relaxed_in": "r²SCAN", "starting_structure": "a calculated one from the Materials Project"}, "ground_state": {"method": "r²SCAN", "program": "dft", "energy_above_hull_meV_per_atom": 20, "magnetic_order": "antiferromagnetic"}, "notes_on_the_results": {"notes": ["It isn't an altermagnet, since an inversion takes one spin's atoms to the other's, which makes the two spins' bands the same at every k-point. Of the orders that were searched, the best altermagnet lies 20 meV per Gd higher. That compares the best order of each sort on the structure and k-points of the search's rougher runs, and so leaves out what each gains by relaxing.", "The remaining notes are on the crystal's structure and ground state.", "In its magnetic order, a distortion strains the crystal by up to 0.2% and shifts atoms by up to 0.02 Å, which is averaged out in the structure that is given."]}}